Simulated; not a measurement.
{"formula": "TiTaSi2As2", "space_group": "P4mm", "property": "electric field gradients and quadrupole couplings", "method": {"name": "r²SCAN", "program": "dft", "known_error": "In our tests on 74 crystals, 83 quadrupole couplings of various elements lay typically 10% from the measured ones, and within 25% four times in five, though small ones can be far off."}, "notes": ["The gradients are for atoms at rest. Vzz is the tensor's principal value of largest size. A coupling is the size of eQVzz/h, for the isotope's tabulated quadrupole moment Q (Stone, IAEA, INDC(NDS)-0833, 2021). A site's number counts its element's sites in the structure's order.", "Spin–orbit coupling is left out, which can move the gradients at and beside Ta. In our tests it moved some heavy elements' by next to nothing, and Bi's in Bi₂Se₃ by over half."], "caution": "Some of these results are doubtful; see the notes after them.", "values": {"sites": {"Ti": {"Vzz_1e21_V_per_m2": -1.46, "asymmetry": 0.0, "isotope": "49Ti", "quadrupole_coupling_size_MHz": 8.74, "highest_NQR_line_MHz": 1.87}, "Ta": {"Vzz_1e21_V_per_m2": -10.4, "asymmetry": 0.0, "isotope": "181Ta", "quadrupole_coupling_size_MHz": 796, "highest_NQR_line_MHz": 171}, "Si": {"Vzz_1e21_V_per_m2": -4.13, "asymmetry": 0.06}, "As1": {"Vzz_1e21_V_per_m2": -0.81, "asymmetry": 0.0, "Vzz_axis": "along c (towards a neighbouring Ti)", "isotope": "75As", "quadrupole_coupling_size_MHz": 6.06, "highest_NQR_line_MHz": 3.03}, "As2": {"Vzz_1e21_V_per_m2": 7.14, "asymmetry": 0.0, "Vzz_axis": "along c (towards a neighbouring Ta)", "isotope": "75As", "quadrupole_coupling_size_MHz": 53.7, "highest_NQR_line_MHz": 26.9}}}, "structure": {"cell": {"a": 3.48, "c": 7.857}, "sites": [["Ti", "1a", 0, 0, 0], ["Ta", "1b", 0.5, 0.5, 0.4848], ["Si", "2c", 0.5, 0, 0.7439], ["As", "1a", 0, 0, 0.3481], ["As", "1b", 0.5, 0.5, 0.1238]], "relaxed_in": "r²SCAN", "starting_structure": "a calculated one from the Open Quantum Materials Database"}, "ground_state": {"method": "r²SCAN", "program": "dft", "energy_above_hull_meV_per_atom": 11, "magnetic_order": "none"}, "notes_on_the_results": {"notes": ["By Löwdin's projections, As1's p orbital along the axis of Vzz holds 1.20 electrons, and the two across it 1.17 each on average; As2's p orbital along the axis of Vzz holds 1.15 electrons, and the two across it 1.23 each on average. These counts move charge from anions to cations, so they compare only between sites with like neighbours, and to about 0.03 electron. In our tests an imbalance of under 0.2 electron followed the gradient poorly.", "At Ti, Ta and Si, a coarser mesh of k-points may change the gradient by up to a quarter, or by 0.04 × 10²¹ V/m² where it is small."]}, "run_times": {"this_property": ["r²SCAN single point with electric field gradients (6 atoms, 4,046 k-points): 15 s on 16 vCPUs (AMD EPYC).", "r²SCAN single point with electric field gradients (6 atoms, 1,960 k-points): 27 s on 4 vCPUs (AMD EPYC).", "r²SCAN single point (6 atoms, 968 k-points): 23 s on 4 vCPUs (AMD EPYC).", "Together these used 7.3 vCPU-minutes."]}}